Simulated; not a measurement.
{"formula": "RuP4", "space_group": "P-1", "property": "band gap", "method": {"name": "HSE06, without phonons or spin–orbit coupling, but for the values that name the coupling", "program": "dft", "known_error": "In our tests on 13 compounds of Ru, Rh or Os without moments, to which it gave under 2.3 eV, HSE06's gap was always wider than the measured one, by 0.35 eV on average."}, "notes": ["HSE06's band edges were sought on its k-mesh, at points where the ground state's bands lie at or near their edges, and where its own levels pointed to a narrower gap. So a place that symmetry doesn't fix is usually taken from those bands, and is only rough.", "Coordinates of k are in the reciprocal axes of the conventional cell."], "structure": {"cell": {"a": 4.732, "b": 7.17, "c": 7.548, "alpha": 111.1, "beta": 90.37, "gamma": 100.52}, "sites": [["Ru", "1a", 0, 0, 0], ["Ru", "2i", 0.0587, 0.6265, 0.3291], ["P", "2i", 0.1787, 0.1616, 0.7849], ["P", "2i", 0.2059, 0.7042, 0.876], ["P", "2i", 0.273, 0.4272, 0.4508], ["P", "2i", 0.3409, 0.914, 0.5625], ["P", "2i", 0.3912, 0.1691, 0.2316], ["P", "2i", 0.4016, 0.6318, 0.0993]], "relaxed_in": "r²SCAN", "starting_structure": "a measured one from the Crystallography Open Database"}, "values": {"band_gap_eV": 1.92, "gap_type": "indirect", "valence_top_at": "near k = (−0.23, 0.37, 0.23)", "conduction_bottom_at": "near k = (−0.18, 0.06, 0.36)", "least_direct_gap_eV": 2.13, "least_direct_gap_at": "near k = (−0.22, 0.3, 0.22)", "band_gap_with_spin_orbit_eV": 1.92}, "measured": ["Measured: band gap 0.64 eV (h, triclinic, powder, 400 to 550 K, thermal gap, twice the resistivity activation energy, resistivity vs temperature)."], "ground_state": {"method": "r²SCAN", "program": "dft", "energy_above_hull_meV_per_atom": 0, "band_gap_eV": 1.31, "magnetic_order": "none"}, "notes_on_the_results": {"notes": ["At their nearest, the two edges' k-points lie 0.28 Å⁻¹ apart.", "Spin–orbit coupling doesn't change the gap in r²SCAN on this structure, and so is taken not to change HSE06's."]}, "run_times": {"this_property": ["HSE06 single point with band energies (15 atoms, 72 k-points, bands at 8 k-points): 3.1 min on 16 vCPUs (AMD EPYC).", "r²SCAN+SOC single point with band energies (15 atoms, 45 k-points, with a search for the band edges): 5.8 min on 16 vCPUs (AMD EPYC).", "Together these used 2.4 vCPU-hours.", "Of these, the runs added for a study of the band edges with spin–orbit coupling used 93 vCPU-minutes."]}}